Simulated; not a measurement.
{"series": "added X (3.3 per nm², or 1/4 for each (1×1) cell of the unreconstructed face), on bare Nb(110)", "what_changes": "the halogen X", "about": "These values are gathered from the members' own records, and the series may have further members that aren't given here. A pair of members is compared in the methods that have both. The methods disagree on it if two put it in opposite orders, each by more than any stated margin, and it's otherwise too close to tell if one is within that margin. Signs are counted likewise. A percentage is null where the mean size is within the margin. Agreement between methods doesn't show that they're right.", "quantities": [{"quantity": "the mean energy of 1/2 X₂(g) → X(surface), in eV", "methods_and_checks": ["r²SCAN+rVV10, on the lowest structures that a search on learned potentials and DFT's relaxations found. A mean or a change counts from the starting surface. RPBE and rev-vdW-DF2 are single points on the r²SCAN+rVV10 structures and lattice, and of those only rev-vdW-DF2 has dispersion. The cell keeps the untreated lattice, so a modified layer can be strained. Energies have no zero-point, thermal or spin–orbit terms, and none is a barrier. Against measurements, r²SCAN+rVV10 overbound atoms on metals by a mean 12% of their bonds (28% for halogens), where RPBE erred by 5%, and its shifts of levels were off by 38%. Both missed our marks."], "members": [{"member": "F", "note": "The added atoms lie on the surface, and break none of its back bonds.", "r²SCAN+rVV10": -5.15, "RPBE": -4.4, "rev-vdW-DF2": -4.77}, {"member": "Br", "note": "The added atoms lie on the surface, and break none of its back bonds.", "r²SCAN+rVV10": -3.57, "RPBE": -2.76, "rev-vdW-DF2": -3.22}, {"member": "I", "note": "The added atoms lie on the surface, and break none of its back bonds.", "r²SCAN+rVV10": -3.25, "RPBE": -2.41, "rev-vdW-DF2": -2.92}], "agreement": {"margin": 0.03, "all methods": {"on_each_member's_sign": {"agree": 3, "disagree": 0}, "on_each_pair's_order": {"agree": 3, "disagree": 0}}, "RPBE against r²SCAN+rVV10": {"on_each_member's_sign": {"agree": 3, "disagree": 0}, "on_each_pair's_order": {"agree": 3, "disagree": 0}, "mean_difference": 0.8, "mean_absolute_difference_as_percent_of_the_mean_size": 20.1, "mean_absolute_difference_in_changes_between_members_as_percent_of_their_mean_size": 4.7}, "rev-vdW-DF2 against r²SCAN+rVV10": {"on_each_member's_sign": {"agree": 3, "disagree": 0}, "on_each_pair's_order": {"agree": 3, "disagree": 0}, "mean_difference": 0.353, "mean_absolute_difference_as_percent_of_the_mean_size": 8.9, "mean_absolute_difference_in_changes_between_members_as_percent_of_their_mean_size": 2.6}}}, {"quantity": "the change of the work function, in eV", "methods_and_checks": ["r²SCAN+rVV10, on the lowest structures that a search on learned potentials and DFT's relaxations found. A mean or a change counts from the starting surface. RPBE and rev-vdW-DF2 are single points on the r²SCAN+rVV10 structures and lattice, and of those only rev-vdW-DF2 has dispersion. The cell keeps the untreated lattice, so a modified layer can be strained. Energies have no zero-point, thermal or spin–orbit terms, and none is a barrier. Against measurements, r²SCAN+rVV10 overbound atoms on metals by a mean 12% of their bonds (28% for halogens), where RPBE erred by 5%, and its shifts of levels were off by 38%. Both missed our marks."], "members": [{"member": "F", "r²SCAN+rVV10": -0.22, "RPBE": -0.19, "rev-vdW-DF2": -0.14}, {"member": "Br", "r²SCAN+rVV10": -0.44, "RPBE": -0.36, "rev-vdW-DF2": -0.37}, {"member": "I", "r²SCAN+rVV10": -0.68, "RPBE": -0.57, "rev-vdW-DF2": -0.61}], "agreement": {"margin": 0.03, "all methods": {"on_each_member's_sign": {"agree": 3, "disagree": 0}, "on_each_pair's_order": {"agree": 3, "disagree": 0}}, "RPBE against r²SCAN+rVV10": {"on_each_member's_sign": {"agree": 3, "disagree": 0}, "on_each_pair's_order": {"agree": 3, "disagree": 0}, "mean_difference": 0.0733, "mean_absolute_difference_as_percent_of_the_mean_size": 16.4, "mean_absolute_difference_in_changes_between_members_as_percent_of_their_mean_size": 17.4}, "rev-vdW-DF2 against r²SCAN+rVV10": {"on_each_member's_sign": {"agree": 3, "disagree": 0}, "on_each_pair's_order": {"agree": 3, "disagree": 0}, "mean_difference": 0.0733, "mean_absolute_difference_as_percent_of_the_mean_size": 16.4, "mean_absolute_difference_in_changes_between_members_as_percent_of_their_mean_size": 2.2}}}, {"quantity": "the energy to take off Nb(g), in eV", "methods_and_checks": ["r²SCAN+rVV10. Each value is one local removal from the lowest structure that a search found, with ligands from within 5 Å. What stays behind was only relaxed, so a value is an upper bound, and can jump by several eV between members with the atom that was within reach and how well its hole heals. All the methods share those structures, so their agreement doesn't make such a jump a trend in etching. None has been checked against a measurement. RPBE and rev-vdW-DF2 are single points on the r²SCAN+rVV10 structures and lattice, and of those only rev-vdW-DF2 has dispersion. The cell keeps the untreated lattice, so a modified layer can be strained. Energies have no zero-point, thermal or spin–orbit terms, and none is a barrier."], "members": [{"member": "F", "note": "Bonds cut: 6 Nb–Nb and 1 Nb–F.", "r²SCAN+rVV10": 8.08, "RPBE": 7.52, "rev-vdW-DF2": 8.6}, {"member": "Br", "note": "Bonds cut: 6 Nb–Nb and 1 Nb–Br.", "r²SCAN+rVV10": 7.88, "RPBE": 7.31, "rev-vdW-DF2": 8.43}, {"member": "I", "note": "Bonds cut: 6 Nb–Nb and 1 Nb–I.", "r²SCAN+rVV10": 7.92, "RPBE": 7.34, "rev-vdW-DF2": 8.47}], "agreement": {"margin": 0.03, "all methods": {"on_each_member's_sign": {"agree": 3, "disagree": 0}, "on_each_pair's_order": {"agree": 2, "disagree": 0, "too_close_to_tell": 1}}, "RPBE against r²SCAN+rVV10": {"on_each_member's_sign": {"agree": 3, "disagree": 0}, "on_each_pair's_order": {"agree": 2, "disagree": 0, "too_close_to_tell": 1}, "mean_difference": -0.57, "mean_absolute_difference_as_percent_of_the_mean_size": 7.2, "mean_absolute_difference_in_changes_between_members_as_percent_of_their_mean_size": 10.0}, "rev-vdW-DF2 against r²SCAN+rVV10": {"on_each_member's_sign": {"agree": 3, "disagree": 0}, "on_each_pair's_order": {"agree": 3, "disagree": 0}, "mean_difference": 0.54, "mean_absolute_difference_as_percent_of_the_mean_size": 6.8, "mean_absolute_difference_in_changes_between_members_as_percent_of_their_mean_size": 15.0}}}, {"quantity": "the energy to take off NbX₃(g), in eV", "methods_and_checks": ["r²SCAN+rVV10. Each value is one local removal from the lowest structure that a search found, with ligands from within 5 Å. What stays behind was only relaxed, so a value is an upper bound, and can jump by several eV between members with the atom that was within reach and how well its hole heals. All the methods share those structures, so their agreement doesn't make such a jump a trend in etching. None has been checked against a measurement. RPBE and rev-vdW-DF2 are single points on the r²SCAN+rVV10 structures and lattice, and of those only rev-vdW-DF2 has dispersion. The cell keeps the untreated lattice, so a modified layer can be strained. Energies have no zero-point, thermal or spin–orbit terms, and none is a barrier."], "members": [{"member": "F", "note": "Bonds cut: 6 Nb–Nb and 9 Nb–F. It had none of its 3 ligands, and took 3 from other atoms.", "r²SCAN+rVV10": 7.64, "RPBE": 5.57, "rev-vdW-DF2": 7.1}, {"member": "Br", "note": "Bonds cut: 6 Nb–Nb and 9 Nb–Br. It had none of its 3 ligands, and took 3 from other atoms.", "r²SCAN+rVV10": 9.7, "RPBE": 7.33, "rev-vdW-DF2": 9.28}, {"member": "I", "note": "Bonds cut: 6 Nb–Nb and 8 Nb–I. It had none of its 3 ligands, and took 3 from other atoms.", "r²SCAN+rVV10": 10.31, "RPBE": 7.79, "rev-vdW-DF2": 9.88}], "agreement": {"margin": 0.03, "all methods": {"on_each_member's_sign": {"agree": 3, "disagree": 0}, "on_each_pair's_order": {"agree": 3, "disagree": 0}}, "RPBE against r²SCAN+rVV10": {"on_each_member's_sign": {"agree": 3, "disagree": 0}, "on_each_pair's_order": {"agree": 3, "disagree": 0}, "mean_difference": -2.32, "mean_absolute_difference_as_percent_of_the_mean_size": 25.2, "mean_absolute_difference_in_changes_between_members_as_percent_of_their_mean_size": 16.9}, "rev-vdW-DF2 against r²SCAN+rVV10": {"on_each_member's_sign": {"agree": 3, "disagree": 0}, "on_each_pair's_order": {"agree": 3, "disagree": 0}, "mean_difference": -0.463, "mean_absolute_difference_as_percent_of_the_mean_size": 5.0, "mean_absolute_difference_in_changes_between_members_as_percent_of_their_mean_size": 4.5}}}]}